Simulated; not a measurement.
{"formula": "CrCoNi", "space_group": "Imm2", "property": "electric field gradients and quadrupole couplings", "method": {"name": "r²SCAN", "program": "our DFT code", "known_error": "In our tests on 74 crystals, none a known magnet or with a U, 83 quadrupole couplings lay typically 10% from the measured ones, but small ones can be far off, and in four salts with nearly degenerate d orbitals Fe's Mössbauer splittings were mostly 1.6 to 3 times too large."}, "notes": ["The gradients are for atoms at rest. Vzz is the tensor's principal value of largest size. A coupling is the size of eQVzz/h, for the isotope's tabulated quadrupole moment Q (Stone, IAEA, INDC(NDS)-0833, 2021).", "The gradient at Ni is less sure than the known error says. In our repeats of gradients over 0.3 × 10²¹ V/m² that passed our other checks, our DFT code's and VASP's sizes differed by over a quarter at 17 of 48 sites of Ni and 12 of 44 of Ir, against 4% of all others.", "The gradients are those of the magnetic state, whose order, uneven filling of the orbitals or slight distortion can give a site a gradient or an asymmetry that the structure's symmetry forbids. Where it makes a site's atoms differ, the largest is given. An NQR line leaves out the hyperfine field of that order, which would split it.", "The remaining notes are on the crystal's structure and ground state.", "r²SCAN puts the magnetic metals Cr, Fe and Co too low in energy beside many of their compounds, so one that has been made can seem unstable, most of all where that element is among its competing phases.", "r²SCAN can give a metal moments that are too large, or that the real one lacks, and can choose the wrong order."], "caution": "Some of these results are doubtful; see the notes after them.", "values": {"sites": {"Cr": {"Vzz_1e21_V_per_m2": 0.74, "asymmetry": 0.2, "isotope": "53Cr", "quadrupole_coupling_size_MHz": 2.68, "highest_NQR_line_MHz": 1.35}, "Co": {"Vzz_1e21_V_per_m2": -4.71, "asymmetry": 0.74, "Vzz_axis": "at 48° to its shortest bond (to Ni)", "isotope": "59Co", "quadrupole_coupling_size_MHz": 47.8, "highest_NQR_line_MHz": 9.64}, "Ni": {"Vzz_1e21_V_per_m2": -1.46, "asymmetry": 0.12, "isotope": "61Ni", "quadrupole_coupling_size_MHz": 5.71, "highest_NQR_line_MHz": 2.86}}}, "structure": {"cell": {"a": 2.568, "b": 3.447, "c": 7.654}, "sites": [["Cr", "2a", 0, 0, 0], ["Co", "2a", 0, 0, 0.3267], ["Ni", "2a", 0, 0, 0.6674]], "relaxed_in": "r²SCAN", "starting_structure": "a calculated one from the Alexandria database"}, "ground_state": {"method": "r²SCAN", "program": "our DFT code", "energy_above_hull_meV_per_atom": 158, "magnetic_order": "antiferromagnetic"}, "notes_on_the_results": {"notes": ["By Löwdin's projections, Co's d orbitals hold 7.75 electrons, and dxy + dx²−y² − (dxz + dyz)/2 − dz² is −0.18, with z along the axis of Vzz. These counts move charge from anions to cations, so they compare only between sites with like neighbours, and to about 0.03 electron. A positive imbalance makes Vzz more positive, but uneven p orbitals, which aren't counted, often outweigh it.", "At Cr and Ni, a coarser mesh of k-points may change the gradient by up to a quarter, or by 0.04 × 10²¹ V/m² where it is small.", "The remaining notes are on the crystal's structure and ground state.", "In its magnetic order, a distortion strains the crystal by up to 0.5% and shifts atoms by up to 0.04 Å, which is averaged out in the structure that is given."]}, "run_times": {"this_property": ["Our DFT code, r²SCAN single point with electric field gradients, 2 runs (6 atoms, spin-polarised): 1.7 min (3,240 k-points) and 3.5 min (6,480 k-points) on 16 vCPUs (AMD EPYC).", "Our DFT code, r²SCAN single point (6 atoms, 3,840 k-points, spin-polarised): 2.2 min on 16 vCPUs (AMD EPYC).", "Together these used 2.0 vCPU-hours."]}}